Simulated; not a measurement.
{"formula": "CdSbS2Br", "space_group": "C2/m", "property": "Seebeck coefficient against doping and temperature", "of": {"carriers": "electrons"}, "method": {"name": "Boltzmann equation at a constant relaxation time, on HSE06's bands with spin–orbit coupling, as our own script fitted them to its levels and r²SCAN's", "program": "The DFT code and BoltzTraP2 26.3.1", "known_error": "In our only tests with gaps over 1 eV in r²SCAN, on three oxides and TiCoSb, whose gaps reach 2.2 eV, it fell short of all 14 measured coefficients, typically by a third. Our checks add no k-points between the lines that a note describes, so a value can occasionally be off by several times what they show, above all where many bands cross near an edge, as in a supercell."}, "notes": ["Each mass is that of one parabolic band with as many electrons and the same conductivity or Seebeck coefficient.", "While one sign of carrier conducts, the coefficient depends on how the relaxation time changes with energy, and not on its length. The second set of values has scattering in proportion to the density of states, which in doped crystals missed measurements by more, nearly always falling short, and sometimes had the wrong sign.", "The highest power factor is sought among the dopings of 10¹⁷ to 10²¹ per cm³ that give the coefficient the carriers' own sign, and leave the Fermi level within 0.5 eV of the gap.", "Doping only moves the Fermi level in the static crystal's bands, which is crude at 10²¹ per cm³. Phonon drag and polarons are left out, and whether the crystal can be so doped or so heated isn't calculated.", "The remaining notes are on the crystal's structure and ground state.", "The gap in r²SCAN is typically 20 to 30% too narrow, by our tests."], "caution": "Some of these results are doubtful; see the notes after them.", "structure": {"cell": {"a": 13.068, "b": 3.941, "c": 9.822, "beta": 91.62}, "sites": [["Cd", "2a", 0, 0, 0], ["Cd", "2c", 0, 0, 0.5], ["Sb", "4i", 0.2886, 0, 0.1847], ["S", "4i", 0.0839, 0, 0.7609], ["S", "4i", 0.3548, 0, 0.9505], ["Br", "4i", 0.3662, 0, 0.5741]], "relaxed_in": "r²SCAN", "starting_structure": "a measured one from the Crystallography Open Database"}, "values": {"net_doping_per_cm3": [1e+18, 1e+19, 1e+20, 1e+21], "seebeck_coefficient_microvolt_per_K": {"300 K": [-510, -314, -144, -14], "600 K": [-602, -404, -212, -31], "900 K": [-640, -442, -245, -49]}, "seebeck_coefficient_with_scattering_by_density_of_states_microvolt_per_K": {"300 K": [-453, -257, -88, -29], "600 K": [-560, -364, -185, -43], "900 K": [-622, -424, -235, -48]}, "seebeck_coefficient_by_axis_microvolt_per_K": {"best conducting": {"300 K": [-517, -321, -152, -16], "600 K": [-610, -413, -220, -33], "900 K": [-647, -449, -251, -50]}, "second": {"300 K": [-475, -278, -96, null], "600 K": [-541, -343, -147, 49], "900 K": [-572, -374, -174, 15]}, "third": {"300 K": [-519, -323, -141, null], "600 K": [-580, -381, -182, null], "900 K": [-607, -408, -208, null]}}, "conductivity_over_relaxation_time_1e18_per_ohm_m_s": {"300 K": [0.063, 0.63, 5.9, 42], "600 K": [0.056, 0.56, 5.4, 41], "900 K": [0.051, 0.51, 5.0, 39]}, "conductivity_over_relaxation_time_by_axis_1e18_per_ohm_m_s": {"best conducting": {"300 K": [0.15, 1.5, 15, 120], "600 K": [0.14, 1.4, 14, 120], "900 K": [0.14, 1.4, 13, 110]}, "second": {"300 K": [0.031, 0.3, 2.3, null], "600 K": [0.018, 0.18, 1.5, 2.5], "900 K": [0.012, 0.12, 1.1, 2.5]}, "third": {"300 K": [0.007, 0.07, 0.7, null], "600 K": [0.0059, 0.059, 0.55, null], "900 K": [0.0047, 0.047, 0.44, null]}}, "fermi_level_above_the_conduction_band_bottom_eV": {"300 K": [-0.09, -0.03, 0.06, 0.3], "600 K": [-0.24, -0.12, 0.02, 0.31], "900 K": [-0.4, -0.22, -0.03, 0.31]}, "conductivity_mass_in_electron_masses": {"300 K": [0.44, 0.45, 0.48, 0.66], "600 K": [0.5, 0.51, 0.52, 0.68], "900 K": [0.55, 0.55, 0.56, 0.72]}, "seebeck_mass_in_electron_masses": {"300 K": [1.1, 1.1, 1.2, 0.47], "600 K": [1.2, 1.2, 1.2, 0.52], "900 K": [1.0, 1.0, 1.0, 0.55]}, "highest_power_factor_over_relaxation_time_1e10_W_per_m_K2_s": {"300 K": 13, "600 K": 26, "900 K": 34}, "doping_at_that_power_factor_per_cm3": {"300 K": 2e+20, "600 K": 2e+20, "900 K": 2e+20}, "seebeck_coefficient_at_that_power_factor_microvolt_per_K": {"300 K": -120, "600 K": -167, "900 K": -180}, "gap_of_these_bands_eV": 2.25}, "ground_state": {"method": "r²SCAN", "program": "dft", "energy_above_hull_meV_per_atom": 0, "magnetic_order": "none"}, "notes_on_the_results": {"notes": ["The bands are r²SCAN's, corrected by a fit to HSE06's own levels at 39 k-points. Near the edges the fit misses a point that is left out of it by about 4 meV, on average.", "The bands have a gap of 2.25 eV, against a gap of 1.82 eV in r²SCAN with spin–orbit coupling.", "Within 0.3 eV of their bottom, the conduction bands have minima at the zone-boundary point k = (1, 0, 0) (one valley). Here k is in the reciprocal axes of the conventional cell. Valleys with a barrier of under 15 meV between them count as one. Where two bands cross, the interpolation can make the crossing look like a valley.", "The sums count the calculated bands' states within 1.2 eV of the band edges, with BoltzTraP2's limit on the Fermi function's argument (fd._FD_XMAX) set to 60. For the second set, our script finds the mean squared velocity at each energy in bins of 0.005 meV, on up to eight randomly shifted k-meshes.", "BoltzTraP2 interpolated the bands from 1,732 k-points that symmetry leaves distinct, and misses further points near the edges by about 1 meV. The crystal's lattice planes lie up to 9.8 Å apart, so each k-point near a band edge was put on a line of 16 across the zone, at right angles to those planes. As a check, the sums were repeated with lines of half as many, and with a Fourier series that is smoother from one line to the next, each time with other random shifts. That changes the given tables of Seebeck coefficients and conductivities by 1% or less, with a coefficient's size taken as at least 86 μV/K and at most 500. The values along an axis are null wherever it conducts under 2% as well as the best, since the fit's errors of a few meV can exceed the bands' own dispersion along it.", "The values without an axis are for grains of all orientations side by side. In so low a symmetry the axes are the conductivity's principal ones, which are found anew at each doping and temperature. It can conduct under 5% as well along the second and along the third as it does at best, so the coefficient there is of little use."]}, "run_times": {"this_property": ["r²SCAN+SOC single point with band energies, 8 runs (10 atoms, 40 k-points): from 6 s (bands at 4 k-points) to 39 s (bands at 132 k-points) on 16 vCPUs (AMD EPYC), summing to 3.0 min.", "Gaussian-process model of a hybrid's correction to the bands, 3 runs: 2 to 3 s each on 4 vCPUs (AMD EPYC), summing to 8 s.", "HSE06+SOC single point with band energies, 2 runs (10 atoms, 25 k-points, light settings): 91 s (bands at 12 k-points) and 1.7 min (bands at 18 k-points) on 16 vCPUs (AMD EPYC).", "r²SCAN+SOC single point with band energies, 10 runs (10 atoms, 40 k-points): from 24 s (bands at 127 k-points) to 1.8 min (bands at 128 k-points) on 16 vCPUs (Intel Xeon), summing to 11 min.", "BoltzTraP2, band interpolation and Boltzmann transport, 3 runs (10 atoms, 9 bands): from 16 s (874 irreducible k-points) to 27 s (1,732 irreducible k-points) on 4 vCPUs (AMD EPYC), summing to 70 s.", "BoltzTraP2, band interpolation and search for valleys (10 atoms, 9 bands, 459 irreducible k-points): 4 s on 4 vCPUs (AMD EPYC).", "Together these used 4.7 vCPU-hours."]}}